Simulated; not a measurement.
{"material": "amorphous Si₅₄K₃₀B₈Na₈ oxide", "nominal_atomic_percent": {"B": 3.35, "K": 12.55, "Na": 3.35, "O": 58.16, "Si": 22.59}, "how_its_cells_were_made": "The learned potential PET-MAD-S 1.6 cooled 6 melts of about 99 atoms (starting temperature 3800 to 4500 K) at 100 to 120 K/ps, with its pressure corrected to DFT's, to 45% of their starting temperature, and then to 300 K in a few ps. VASP, in r²SCAN+rVV10 without spin, then relaxed each glass's atoms and volume at 0 K. Springs kept the hot anions from pairing. So fast a quench leaves more disorder than a real glass has, and the composition may really crystallise or unmix.", "caution": "Some of these results are doubtful; see the notes after them.", "cell": "Number 1 of 6. One cell's values scatter about the glass's.", "atoms_in_the_cell": {"B": 3, "K": 12, "Na": 3, "O": 56, "Si": 22}, "structure": {"method": "A learned potential's quench, last relaxed in r²SCAN+rVV10 by our DFT code.", "cubic_cell_side_angstrom": 11.405, "positions_angstrom": {"B": [[7.59, 6.64, 1.18], [10.39, 1.33, 1.92], [6.76, 8.06, 5.79]], "K": [[10.51, 7.48, 6.6], [2.54, 6.8, 5.47], [3.58, 3.03, 7.39], [2.77, 1.06, 1.23], [5.4, 7.71, 3.11], [1.28, 2.91, 3.88], [8.0, 8.5, 9.59], [3.54, 8.51, 10.69], [0.81, 6.74, 9.42], [0.47, 7.3, 2.82], [9.21, 4.36, 2.91], [7.95, 1.11, 11.26]], "Na": [[0.18, 10.42, 0.28], [7.89, 5.1, 8.07], [10.36, 10.51, 3.74]], "O": [[2.0, 5.16, 0.15], [2.95, 8.14, 3.11], [0.7, 5.35, 7.06], [8.58, 1.73, 8.53], [9.33, 6.35, 9.43], [5.9, 4.35, 5.01], [2.45, 10.7, 3.66], [1.12, 3.47, 8.92], [0.75, 2.89, 0.37], [2.23, 9.85, 1.12], [7.18, 10.06, 2.24], [10.78, 2.03, 9.92], [9.96, 1.1, 6.28], [9.37, 2.03, 1.74], [4.69, 2.73, 3.29], [7.51, 0.32, 6.48], [6.0, 11.13, 4.33], [7.23, 2.39, 3.87], [6.03, 0.95, 1.94], [8.8, 3.84, 10.17], [7.07, 7.81, 7.13], [5.82, 4.26, 8.49], [6.58, 3.59, 1.64], [7.63, 8.2, 4.77], [10.13, 3.72, 7.91], [0.68, 2.64, 6.54], [1.06, 9.57, 9.55], [4.34, 8.84, 8.0], [0.93, 0.38, 5.33], [2.65, 9.83, 6.15], [5.39, 8.11, 5.73], [10.92, 5.13, 11.12], [1.46, 0.76, 10.22], [8.59, 5.76, 0.62], [7.97, 2.94, 6.28], [2.81, 2.83, 10.44], [0.46, 0.24, 7.89], [9.75, 6.58, 4.39], [9.28, 8.69, 2.76], [4.48, 6.22, 7.2], [4.56, 10.16, 2.28], [2.99, 11.08, 8.43], [5.69, 7.0, 9.06], [7.71, 6.59, 2.67], [7.73, 8.02, 0.71], [6.24, 6.18, 0.82], [9.23, 10.22, 0.5], [4.99, 11.0, 6.78], [3.58, 5.34, 9.54], [0.35, 4.72, 2.28], [4.48, 4.25, 0.36], [5.58, 1.9, 5.85], [0.43, 9.22, 4.85], [4.8, 5.23, 2.79], [3.19, 4.33, 4.85], [11.37, 0.58, 2.23]], "Si": [[0.17, 1.08, 6.56], [6.68, 2.98, 5.3], [5.91, 10.89, 2.72], [4.51, 4.22, 4.06], [4.97, 5.55, 8.66], [8.53, 1.52, 6.91], [1.45, 11.01, 9.05], [1.59, 10.29, 4.98], [8.65, 7.44, 3.69], [9.36, 5.36, 10.67], [2.95, 9.6, 2.51], [8.41, 9.28, 1.46], [0.33, 3.92, 7.56], [5.35, 7.63, 7.46], [5.55, 4.86, 1.37], [3.71, 10.17, 7.31], [6.15, 2.4, 2.64], [3.2, 4.35, 10.79], [6.01, 0.32, 5.82], [9.63, 2.85, 9.2], [1.07, 2.39, 10.21], [0.6, 4.47, 0.75]]}}, "density": {"method": "The volume that VASP's r²SCAN+rVV10 gave after the learned potential's quench.", "known_error": "It was 4% from the measured density (root mean square) in 45 oxide glasses and dense films.", "g_per_cm3": 2.33}, "thermal_conductivity": {"method": "Calculated by the harmonic theory of Allen and Feldman, in r²SCAN+rVV10 without spin, by our plane-wave PAW DFT code. That relaxed the cell's atoms again at its volume, to 0.003 eV/Å, and found its force constants by perturbation theory, at 500 eV and Γ. They were interpolated to 4×4×4 wavevectors, with the long-ranged forces of the Born charges. A mode's diffusivity sums its couplings to the others by the heat flux, and we gave that sum's delta function a Gaussian's standard deviation of 1.3 meV, which is four spacings of the lower half of the modes. The modes have Bose–Einstein statistics, and the structure is frozen at every temperature. Anharmonicity, the long free paths of sound waves, any electrons' heat and a film's interfaces are left out.", "known_error": "It usually reads low, and it failed its check on films. For about 55 bulk oxide glasses at room temperature, it gave a median 0.8 of the measured value, and 0.65 to 1.1 for eight in ten. About a quarter of those were measured as diffusivities, which we multiplied by our own heat capacities. For 19 oxide and nitride films the median was 0.8 too, but that range was 0.5 to 1.6, and it predicted the changes between one laboratory's films no better than assuming none. In–Zn and In–Ga–Zn oxides read 0.45 to 0.75, and no oxide of Hf or Zr could be checked. Other temperatures are nearly unchecked, and the cold values can be much lower still, as Si₃N₄'s was at 100 K.", "at_300_k_w_per_m_k": 0.624, "along_x_y_and_z_at_300_k_w_per_m_k": [0.686, 0.576, 0.609], "by_temperature_w_per_m_k": {"100 K": 0.375, "150 K": 0.475, "200 K": 0.541, "250 K": 0.588, "300 K": 0.624, "400 K": 0.673, "500 K": 0.705, "600 K": 0.726}}, "dielectric_response": {"method": "Perturbation theory in r²SCAN+rVV10 by our DFT code, on a shifted 2×2×2 mesh, with the ions' part from the harmonic modes at Γ. One soft mode can dominate that part in a cell.", "known_error": "These weren't themselves checked against measurements. In 356 oxide cells both constants were a median 2% above those of a method in VASP, whose static constant erred by about 25% against measured oxides. That one was 1.6 to 1.8 times too high for five of nine films with much La or Zr, and only 0.4 to 0.6 of the four highest measured constants, those of Nb₂O₅, SrTa₂O₆, LaLuO₃ and a bismuth borate.", "electronic_dielectric_constant": 2.22, "static_dielectric_constant": 6.8, "mean_born_charges_e": {"B": 1.93, "K": 1.17, "Na": 1.07, "O": -1.59, "Si": 3.0}}, "notes_on_the_results": {"caution": ["In this cell, as last relaxed in r²SCAN+rVV10 by our DFT code, boron has only two neighbours within 2 Å at 1 of 3 sites. The learned potential's fast quench often leaves such atoms, which a real glass needn't have. In r²SCAN+rVV10, cells with them typically have a harmonic mode at 1,800 to 2,100 cm⁻¹, which cells without them lack."]}, "run_times": ["r²SCAN+rVV10 relaxation, perturbation theory with a field and Allen–Feldman sums in our DFT code (96 atoms): 474 s on 16 vCPUs (AMD EPYC)."]}